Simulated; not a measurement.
{"formula": "HfSnO4", "space_group": "I4_1/a", "property": "large polarons", "method": {"name": "r²SCAN, by Fröhlich's model and Feynman's solution of it, from the band masses, the Born charges and the vibrations at Γ", "program": "dft", "known_error": "In our tests on six simple semiconductors and halides, the electrons' coupling lay within 20% of the value that follows from measurements in five (listed by Devreese, arXiv:cond-mat/0004497) and was half of it in CuCl (whose measured phonon we took from memory), and holes, edges of d or f bands and compounds of Pb, Bi or Po weren't tested."}, "notes": ["The values leave out spin–orbit coupling.", "The remaining notes are on the crystal's structure and ground state.", "The gap in r²SCAN is typically 20 to 30% too narrow, by our tests."], "caution": "Some of these results are doubtful; see the notes after them.", "values": {"electron_frohlich_coupling": null, "electron_polaron_binding_meV": null, "electron_polaron_mass_m_e": null, "hole_frohlich_coupling": null, "hole_polaron_binding_meV": null, "hole_polaron_mass_m_e": null, "mean_longitudinal_polar_phonon_meV": null}, "structure": {"origin_choice": 2, "cell": {"a": 5.071, "c": 10.563}, "sites": [["Hf", "4a", 0, 0.25, 0.125], ["Sn", "4b", 0, 0.25, 0.625], ["O", "16f", 0.2072, 0.02, 0.2832]], "relaxed_in": "r²SCAN", "starting_structure": "a calculated one from the Open Quantum Materials Database"}, "ground_state": {"method": "r²SCAN", "program": "dft", "energy_above_hull_meV_per_atom": 88, "magnetic_order": "none"}, "notes_on_the_results": {"notes": ["A vibration at Γ is imaginary, at 55i cm⁻¹, so the crystal would distort. That vibration's kinetic energy is 49% Sn, 35% O and 16% Hf. The model can't be solved with that vibration. ε∞, which doesn't depend on the vibrations, is 4.62.", "The remaining notes are on the crystal's structure and ground state.", "Another structure of this formula, one from Alexandria in space group I4_1md, lies 38 meV per atom below the crystal."]}, "run_times": {"this_property": ["r²SCAN DFPT Γ-point phonons, permittivity and Born charges with their ground state (12 atoms, 75 k-points, further k-points of its own for the field's response): 33 s on 16 vCPUs (Intel Xeon).", "r²SCAN single point with band energies, 4 runs (12 atoms, 75 k-points): from 7 s (bands at 3 k-points) to 12 s (bands at 49 k-points) on 4 vCPUs (Intel Xeon), summing to 37 s.", "Together these used 11 vCPU-minutes."]}}